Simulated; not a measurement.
{"material": "amorphous Er₀.₆Al₀.₄O₁.₀₉N₀.₂₇ on GaN", "family": "amorphous insulators on GaN and silicon carbide", "design": {"channel": "GaN", "host": "Er", "guest": "Al", "share": 0.4, "nitrogen": 0.2}, "what": "one cell of amorphous Er₀.₆Al₀.₄O₁.₀₉N₀.₂₇", "formula": "Al19Er28N13O51", "method": "Quenched from the melt with the learned potential PET-MAD, which also gave the vibrations, and relaxed with its cell in r²SCAN (our DFT code). The gap with vibrations is from one snapshot, so its difference from the gap at rest is noisy. A gap is at Γ. It passes over one filled level for every 20 anions, and up to as many empty ones that are spread over fewer than ten atoms. The optical permittivity is from r²SCAN in VASP.", "check_against_measurements": {"summary": "Barriers for holes were compared with 18 photoemission values from three groups, mostly of simple oxides on GaN. A change of insulator within one group's values was 0.63 eV off, against 1.03 eV for predicting no change, but among the metal oxides alone it was hardly better than predicting no change. Barriers for electrons failed the same check (1.6 eV off, no better than no change), and oxynitrides, the interface's own dipole and the other properties are unchecked.", "properties": {"barrier for holes": {"bar": "missed, with an error in a change of 0.63 eV, where 0.5 was allowed and predicting no change gives 1.03", "least_change_taken_as_resolved": "0.65 eV"}}, "failed": {"barrier for electrons": "an error in a change of 1.63 eV, against a bar of 0.50 and 1.60 for predicting no change"}}, "known_limit": "Against 12 measured cases on GaN and SiC, ten of this method's conduction edges were within about 0.8 eV, as often high as low. MgO's was about 3 eV too low, and that of an oxide of Al and Ti 1.5 eV too high. So a change in the barrier for electrons between insulators was no better than predicting none. Where our DFT code holds a lanthanide's 4f shell in the core, it uses pslibrary's PAW files with an added f projector. That projector was set by agreement with VASP, so a repeat in VASP isn't wholly independent.", "caveats": ["The learned potential treated Er as Y. DFT has Er with its 4f shell in the core, so the edges leave out any 4f levels.", "By our own rule, a cell is partly crystallised if its cations' strongest Bragg peak is over half a perfect crystal's. Glassy ones have 0.15 to 0.4 of it, and some lie between.", "The hybrid's gaps of these glasses can miss those of real films by about 2 eV either way. Silica's is 9.9 eV against a measured 8.9 (Afanas'ev and Stesmans, 2000), and MgO's barriers on GaN are 2.3 eV for holes and 0.1 for electrons, against a measured 1.2 and 2.8 (Supardan and colleagues, 2019)."], "quench_ps": 13.8, "partly_crystallised": false, "density_g_cm3": 6.833, "optical_permittivity_zz": 3.777, "gap_ev": {"r2scan": 3.104, "hse06": 3.924, "dielectric_dependent_pbe0": 4.764, "dielectric_dependent_pbe0_with_vibrations": 4.659}, "cations": {"Al": {"anions_around": 4.158, "median_bond_angstrom": 1.803}, "Er": {"anions_around": 6.286, "median_bond_angstrom": 2.295}}, "largest_force_left_ev_angstrom": 0.057, "structure_from_learned_potential": {"lattice_angstrom": [[11.579, 0.0, 0.0], [0.0, 11.579, 0.0], [0.0, 0.0, 11.579]], "sites_fractional": [["Al", 0.8826, 0.9491, 0.7745], ["N", 0.3283, 0.4553, 0.3339], ["N", 0.1376, 0.6705, 0.2333], ["Er", 0.3045, 0.6211, 0.9107], ["Er", 0.2051, 0.3218, 0.47], ["Er", 0.2281, 0.0377, 0.1735], ["Er", 0.2576, 0.3403, 0.8558], ["N", 0.2392, 0.2658, 0.0492], ["O", 0.2359, 0.9694, 0.3844], ["O", 0.3158, 0.8499, 0.1536], ["Er", 0.535, 0.6291, 0.7301], ["N", 0.7448, 0.2127, 0.1109], ["Er", 0.2041, 0.5694, 0.6119], ["O", 0.955, 0.9351, 0.4504], ["Al", 0.9768, 0.836, 0.5693], ["O", 0.6269, 0.4751, 0.6721], ["O", 0.4025, 0.0846, 0.1873], ["O", 0.5279, 0.9015, 0.324], ["O", 0.2374, 0.7109, 0.7404], ["Er", 0.0488, 0.7458, 0.8048], ["Er", 0.744, 0.6368, 0.0152], ["O", 0.7338, 0.9437, 0.8099], ["O", 0.416, 0.2514, 0.8083], ["O", 0.775, 0.8681, 0.3192], ["O", 0.1531, 0.4923, 0.929], ["O", 0.7441, 0.3501, 0.3272], ["Al", 0.8766, 0.1302, 0.1527], ["O", 0.2599, 0.6529, 0.4398], ["Al", 0.3368, 0.8266, 0.7117], ["O", 0.6221, 0.7771, 0.6395], ["Er", 0.4892, 0.5414, 0.1971], ["N", 0.1851, 0.2, 0.2949], ["O", 0.0965, 0.8764, 0.658], ["Er", 0.7907, 0.5106, 0.7632], ["Er", 0.1272, 0.03, 0.7694], ["Er", 0.3138, 0.0426, 0.5449], ["Er", 0.9729, 0.7855, 0.2909], ["Al", 0.1771, 0.7837, 0.1293], ["Al", 0.0121, 0.9544, 0.0292], ["O", 0.1364, 0.0396, 0.9868], ["N", 0.6973, 0.67, 0.8338], ["O", 0.4134, 0.5459, 0.5804], ["N", 0.0015, 0.228, 0.1056], ["Al", 0.8225, 0.9946, 0.3954], ["O", 0.9925, 0.7154, 0.4772], ["O", 0.8854, 0.4501, 0.1371], ["Er", 0.0073, 0.2653, 0.6703], ["Al", 0.3886, 0.5675, 0.4324], ["O", 0.4753, 0.659, 0.3491], ["O", 0.1024, 0.4324, 0.2298], ["O", 0.3112, 0.9775, 0.742], ["Al", 0.8115, 0.5454, 0.2321], ["Al", 0.5264, 0.1795, 0.4824], ["O", 0.3869, 0.8483, 0.5624], ["Al", 0.6539, 0.2713, 0.229], ["O", 0.9894, 0.9133, 0.8812], ["N", 0.2235, 0.3824, 0.6599], ["Al", 0.1834, 0.5467, 0.3259], ["N", 0.567, 0.1755, 0.33], ["O", 0.1111, 0.2126, 0.8373], ["O", 0.8893, 0.1055, 0.3064], ["O", 0.0436, 0.577, 0.7169], ["Er", 0.3879, 0.2619, 0.2686], ["Er", 0.0703, 0.0881, 0.4121], ["O", 0.7069, 0.4478, 0.9396], ["Er", 0.9355, 0.3353, 0.3046], ["O", 0.9395, 0.3788, 0.8262], ["Er", 0.4673, 0.8254, 0.0231], ["O", 0.8266, 0.2982, 0.6295], ["Er", 0.6918, 0.0492, 0.9838], ["Al", 0.53, 0.0455, 0.2519], ["N", 0.3762, 0.2273, 0.4881], ["Er", 0.583, 0.8983, 0.5139], ["Er", 0.3359, 0.806, 0.3554], ["O", 0.6723, 0.5591, 0.1849], ["O", 0.4175, 0.4818, 0.8359], ["Er", 0.5556, 0.3348, 0.9366], ["O", 0.8749, 0.0135, 0.055], ["Al", 0.1444, 0.2944, 0.1727], ["Al", 0.0284, 0.4982, 0.8435], ["O", 0.6034, 0.2706, 0.5729], ["Al", 0.9572, 0.5691, 0.4867], ["N", 0.8808, 0.8129, 0.6919], ["Al", 0.1116, 0.1901, 0.9899], ["O", 0.8804, 0.5233, 0.3631], ["O", 0.9354, 0.5949, 0.9226], ["O", 0.5135, 0.9863, 0.9468], ["O", 0.8528, 0.5299, 0.5862], ["Er", 0.4384, 0.3647, 0.6462], ["O", 0.5309, 0.3481, 0.1546], ["O", 0.8814, 0.671, 0.1672], ["Er", 0.0426, 0.5673, 0.0949], ["O", 0.0956, 0.5014, 0.4569], ["O", 0.1466, 0.1206, 0.5919], ["O", 0.4177, 0.6369, 0.0552], ["N", 0.0699, 0.899, 0.164], ["Er", 0.4802, 0.0792, 0.7956], ["O", 0.6322, 0.7752, 0.1038], ["N", 0.646, 0.1859, 0.8496], ["Al", 0.6564, 0.8608, 0.2255], ["O", 0.6376, 0.9956, 0.1604], ["O", 0.1537, 0.7263, 0.9876], ["Al", 0.7319, 0.7942, 0.7446], ["O", 0.4254, 0.7681, 0.8308], ["O", 0.5141, 0.0581, 0.5928], ["O", 0.7305, 0.0242, 0.5097], ["Er", 0.7276, 0.4057, 0.5149], ["O", 0.9235, 0.0862, 0.7224], ["Er", 0.8467, 0.3317, 0.9986], ["Er", 0.7307, 0.1497, 0.6729], ["O", 0.0125, 0.2672, 0.4683]]}, "structure_after_r2scan": {"lattice_angstrom": [[11.599, -0.155, 0.128], [-0.155, 11.807, 0.097], [0.128, 0.097, 10.996]], "sites_fractional": [["Al", 0.8844, 0.9438, 0.7752], ["N", 0.329, 0.4566, 0.3247], ["N", 0.1312, 0.666, 0.2327], ["Er", 0.2917, 0.6305, 0.9088], ["Er", 0.2106, 0.3237, 0.4678], ["Er", 0.2363, 0.032, 0.1773], ["Er", 0.2578, 0.3509, 0.8555], ["N", 0.239, 0.2711, 0.0457], ["O", 0.2418, 0.9693, 0.378], ["O", 0.3152, 0.8464, 0.1468], ["Er", 0.5273, 0.6316, 0.7273], ["N", 0.7394, 0.2157, 0.0996], ["Er", 0.2206, 0.5618, 0.62], ["O", 0.9569, 0.9323, 0.4452], ["Al", 0.9796, 0.8344, 0.567], ["O", 0.6189, 0.4723, 0.6866], ["O", 0.409, 0.0882, 0.1797], ["O", 0.5231, 0.905, 0.3275], ["O", 0.2307, 0.7172, 0.7365], ["Er", 0.0461, 0.7459, 0.8022], ["Er", 0.741, 0.6424, 0.0324], ["O", 0.7372, 0.9312, 0.8182], ["O", 0.4288, 0.2722, 0.8228], ["O", 0.7723, 0.8636, 0.3229], ["O", 0.1445, 0.4971, 0.923], ["O", 0.7416, 0.3667, 0.3196], ["Al", 0.8696, 0.1347, 0.1519], ["O", 0.266, 0.6516, 0.4414], ["Al", 0.3302, 0.8337, 0.7109], ["O", 0.6209, 0.7754, 0.6353], ["Er", 0.4847, 0.5357, 0.1853], ["N", 0.1969, 0.1933, 0.2957], ["O", 0.0963, 0.8813, 0.6564], ["Er", 0.7767, 0.5206, 0.7814], ["Er", 0.1244, 0.031, 0.7711], ["Er", 0.3131, 0.0473, 0.5395], ["Er", 0.9644, 0.7762, 0.2935], ["Al", 0.1717, 0.7839, 0.1301], ["Al", 0.0114, 0.957, 0.0357], ["O", 0.1365, 0.0441, 0.9927], ["N", 0.6824, 0.6694, 0.8437], ["O", 0.4277, 0.5424, 0.5678], ["N", 0.9993, 0.2324, 0.1121], ["Al", 0.8243, 0.9881, 0.3967], ["O", 0.9926, 0.7132, 0.4776], ["O", 0.8888, 0.4461, 0.1414], ["Er", 0.0163, 0.2663, 0.6699], ["Al", 0.3916, 0.5704, 0.4192], ["O", 0.4702, 0.6656, 0.3246], ["O", 0.1022, 0.4277, 0.235], ["O", 0.3074, 0.982, 0.7433], ["Al", 0.8028, 0.5211, 0.2485], ["Al", 0.5274, 0.1849, 0.4882], ["O", 0.3861, 0.8561, 0.5568], ["Al", 0.6547, 0.2746, 0.2286], ["O", 0.9936, 0.9105, 0.8834], ["N", 0.1994, 0.3744, 0.6612], ["Al", 0.1821, 0.5465, 0.3268], ["N", 0.5712, 0.1742, 0.3308], ["O", 0.1105, 0.2108, 0.835], ["O", 0.8838, 0.108, 0.3115], ["O", 0.0458, 0.5842, 0.6931], ["Er", 0.3899, 0.2575, 0.2685], ["Er", 0.0708, 0.0892, 0.4111], ["O", 0.7121, 0.438, 0.9507], ["Er", 0.939, 0.3361, 0.3126], ["O", 0.9367, 0.3821, 0.8154], ["Er", 0.4707, 0.8181, 0.0155], ["O", 0.8379, 0.2915, 0.6055], ["Er", 0.6927, 0.0391, 0.9748], ["Al", 0.5335, 0.0479, 0.2486], ["N", 0.3799, 0.2339, 0.4918], ["Er", 0.578, 0.9066, 0.5207], ["Er", 0.3386, 0.8072, 0.3572], ["O", 0.6683, 0.5543, 0.1923], ["O", 0.3734, 0.5066, 0.7981], ["Er", 0.5819, 0.3086, 0.9543], ["O", 0.8762, 0.0196, 0.0533], ["Al", 0.1485, 0.2944, 0.1776], ["Al", 0.0254, 0.5013, 0.8259], ["O", 0.6082, 0.2748, 0.5771], ["Al", 0.9683, 0.5682, 0.5137], ["N", 0.8805, 0.8082, 0.6946], ["Al", 0.1122, 0.1911, 0.9931], ["O", 0.8874, 0.5093, 0.3813], ["O", 0.9319, 0.5951, 0.912], ["O", 0.513, 0.982, 0.9416], ["O", 0.8436, 0.5363, 0.6022], ["Er", 0.4537, 0.3721, 0.6487], ["O", 0.5324, 0.3461, 0.1536], ["O", 0.8774, 0.6576, 0.1749], ["Er", 0.0363, 0.5669, 0.0943], ["O", 0.1025, 0.5018, 0.4663], ["O", 0.1502, 0.1171, 0.5894], ["O", 0.4229, 0.6322, 0.0402], ["N", 0.0688, 0.8951, 0.1718], ["Er", 0.473, 0.0932, 0.7994], ["O", 0.6324, 0.7776, 0.1039], ["N", 0.6476, 0.1716, 0.8417], ["Al", 0.6522, 0.8616, 0.2303], ["O", 0.6462, 0.9959, 0.1627], ["O", 0.1432, 0.7276, 0.9836], ["Al", 0.7295, 0.7895, 0.7466], ["O", 0.4198, 0.7705, 0.8266], ["O", 0.5108, 0.0626, 0.597], ["O", 0.7315, 0.0191, 0.5167], ["Er", 0.7354, 0.4106, 0.5223], ["O", 0.9222, 0.0825, 0.7223], ["Er", 0.8609, 0.3352, 0.9986], ["Er", 0.74, 0.1485, 0.6642], ["O", 0.0265, 0.2614, 0.4635]]}, "run_times": ["r²SCAN and HSE06 on the channel's crystal in our DFT code (4 atoms): 11 s on 16 vCPUs (Intel Xeon).", "melt, quench and vibrations of the glass with PET-MAD, 6 runs (111 atoms): 1,157 to 2,436 s each on 4 vCPUs (AMD EPYC, Intel Xeon).", "r²SCAN relaxation of the glass in our DFT code, 6 runs (111 atoms): 177 to 427 s each on 16 vCPUs (AMD EPYC, Intel Xeon).", "levels of the glass in our DFT code, once with HSE06 and twice with dielectric-dependent PBE0, 6 runs (111 atoms): 336 to 546 s each on 16 vCPUs (Intel Xeon).", "melt and quench of the insulator on the channel with PET-MAD, 10 runs (294 atoms): 498 to 1,694 s each on 16 vCPUs (AMD EPYC, Intel Xeon).", "r²SCAN relaxation of the stack in our DFT code, 10 runs (384 atoms): 398 to 1,455 s each on 16 vCPUs (Intel Xeon)."]}